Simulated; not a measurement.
{"formula": "Mn6Ge2CN", "space_group": "P-4m2", "property": "altermagnetism and spin splitting", "method": {"name": "r²SCAN", "program": "The DFT code and BoltzTraP2 26.3.1", "known_error": "Its classing of a given order agreed with a second analysis for all 137 antiferromagnets in our tests, and r²SCAN overstated the largest splitting by 40% in the one metal that we set against photoemission (Yang et al., arXiv:2405.12575)."}, "notes": ["The remaining notes are on the crystal's structure and ground state.", "A non-collinear magnetic order, of which none was calculated, may be lower.", "r²SCAN can give a metal moments that are too large, or that the real one lacks, and can choose the wrong order.", "r²SCAN's large moments on Mn made several metals' volumes over 5% too large in our tests."], "caution": "The crystal's structure or ground state is in some doubt; see the notes after the results.", "values": {"is_altermagnet": true, "largest_spin_moment_within_a_sphere_μB": 3.27, "wave_type": "d", "mean_splitting_in_the_top_1_eV_of_filled_states_eV": 0.409, "mean_splitting_in_the_bottom_1_eV_of_empty_states_eV": 0.17, "largest_splitting_in_those_filled_states_eV": 1.359, "largest_spin_polarisation_of_a_current_percent": 25, "is_clearly_below_other_sorts_of_order": null, "best_other_order_less_best_altermagnet_meV_per_magnetic_atom": 30}, "structure": {"cell": {"a": 4.042, "c": 7.865}, "sites": [["Mn", "2e", 0, 0, 0.2497], ["Mn", "2g", 0, 0.5, 0.0179], ["Mn", "2g", 0, 0.5, 0.4826], ["Ge", "2f", 0.5, 0.5, 0.2468], ["C", "1a", 0, 0, 0], ["N", "1d", 0, 0, 0.5]], "relaxed_in": "r²SCAN", "starting_structure": "a calculated one from the Alexandria database"}, "ground_state": {"method": "r²SCAN", "program": "dft", "energy_above_hull_meV_per_atom": 11, "magnetic_order": "antiferromagnetic"}, "notes_on_the_results": {"notes": ["In the calculated order, spins are opposed in all of the Mn1–Mn2 pairs at 2.72 Å and in all of the Mn1–Mn3 pairs at 2.73 Å. An element's sites are numbered as they come in the structure. The real crystal's pattern can be another.", "It is an altermagnet, of d-wave type. No translation or inversion takes one spin's atoms to the other's, but a fourfold rotoinversion does. So the two spins' bands are split, with a sign that changes across two surfaces through Γ. Of the orders that were searched, the best that isn't an altermagnet lies 30 meV per Mn higher. That compares the best order of each sort on the structure and k-points of the search's rougher runs, and so leaves out what each gains by relaxing. An order that alternates from cell to cell is no altermagnet. For each of the 5 distinct ways to double the cell, the one that is most like this order was also run, with no atom moved from this order's own relaxed structure. The lowest of those, which alternates across the (001) planes, lies 60 meV per Mn higher. The energy that is given for the best other order counts the lowest of the doubled cells too.", "The splittings leave out spin–orbit coupling, and are between each band and the same band of the other spin at its k-point. A mean splitting is over a mesh of 1,009 k-points that is skewed to keep off the planes where symmetry allows no splitting. The largest splitting found in the top 1 eV of the filled states is 1.36 eV, between −1.37 and −0.01 eV from the Fermi level, at a point near k = (0.5, 0, 0.17). Bands are paired in order of energy, which understates a splitting where they cross. By BoltzTraP2, at 300 K and with one relaxation time for both spins, a current is polarised by up to 25%, one way along [0 1 0] and the other way along [1 0 0]. Here k is in the reciprocal axes of the conventional cell.", "Its class and wave type belong to the distorted crystal, and can be others in space group P4/mmm, with which the relaxation began.", "The remaining notes are on the crystal's structure and ground state.", "The crystal's relaxation began in space group P4/mmm with 10 atoms in the primitive cell, and didn't keep that symmetry.", "Against the structure on which the magnetic orders were first compared, the lowest one's relaxation strains the crystal by up to 2.8% and shifts atoms by up to 0.14 Å."]}, "run_times": {"this_property": ["r²SCAN single point with band energies (10 atoms, 648 k-points, bands at 504 k-points, spin-polarised): 41 s on 16 vCPUs (AMD EPYC).", "BoltzTraP2, band interpolation and Boltzmann transport for one spin (10 atoms, 7 bands, 284 irreducible k-points): 4 s on 16 vCPUs (Intel Xeon).", "r²SCAN single point, 6 runs (spin-polarised): from 13 s to 43 s (both of those: 20 atoms, 256 k-points) on 16 vCPUs, summing to 3.2 min.", "Together these used 63 vCPU-minutes."]}}